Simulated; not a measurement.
{"formula": "Ni3Ge4", "space_group": "C2/m", "property": "optical response and colour of a metal", "method": {"name": "r²SCAN", "program": "dft", "known_error": "In our tests on 21 metals, its reflectance near 633 nm missed the measured one by 4 percentage points in the median, but by 19 to 28 in copper, TiN and AuAl₂, and in an earlier test by 38 in VN."}, "notes": ["The spectrum is that of independent particles, without local fields or spin–orbit coupling. The free electrons' damping isn't calculated, but taken as 0.1 eV. The transitions between bands are smeared by 0.1 eV, and their lifetimes, which would smooth peaks and dips, are left out.", "A reflectance is a flat surface's at normal incidence, and the colour is that of its mirror reflection in daylight. They and ε are means over polarisations. The film is free-standing and has that mean ε, and the sunlight is AM1.5G. The sphere is far smaller than the wavelength, and a value for a range is a mean over photon energy.", "The lowest plasmon is taken as the first energy at which ε₁ rises through zero with an ε₂ under 2, or under 5 if that zero is sharp. The strongest peak of energy loss can lie far higher. Over 8 eV ε₁ often grazes zero, so the plasmon can be many eV wide, and another zero could have counted. Its energy hasn't been tested against measurement."], "values": {"unscreened_plasma_energy_of_free_electrons_eV": 4.64, "least_unscreened_plasma_energy_over_polarisations_eV": 3.38, "polarisation_of_plasmon_and_onset": "in the direction in which the crystal conducts best", "lowest_plasmon_eV": 18.68, "interband_onset_eV": null, "reflectance_percent": {"450 nm": 52, "550 nm": 55, "633 nm": 56, "650 nm": 56}, "permittivity_at_633_nm": {"ε1": 1.2, "ε2": 23}, "interband_ε2": {"0.5 eV": 62, "0.75 eV": 51, "1 eV": 34, "1.25 eV": 28, "1.5 eV": 26, "2 eV": 23, "3 eV": 15, "5 eV": 12}, "colour_CIELAB": {"L*": 79, "a*": 0, "b*": 3, "C*": 3}, "sunlight_absorbed_by_an_opaque_piece_percent": 41, "daylight_through_a_10_nm_film_percent": 21, "width_of_hyperbolic_range_eV": 0.0, "absorption_of_a_small_sphere_in_water_um2_per_um3": {"400 to 700 nm": 13, "700 to 1350 nm": 4.9}, "mean_interband_ε2_from_800_to_2500_nm": 38}, "structure": {"cell": {"a": 11.206, "b": 3.734, "c": 4.819, "beta": 102.93}, "sites": [["Ni", "2a", 0, 0, 0], ["Ni", "4i", 0.2106, 0, 0.3332], ["Ge", "4i", 0.1776, 0, 0.8207], ["Ge", "4i", 0.4341, 0, 0.6801]], "relaxed_in": "r²SCAN", "starting_structure": "a calculated one from the Alexandria database"}, "ground_state": {"method": "r²SCAN", "program": "dft", "energy_above_hull_meV_per_atom": 37, "magnetic_order": "none"}, "notes_on_the_results": {"notes": ["The free electrons' plasma energy is 4.64 eV (5.6 along b, 4.7 at 16° from c and 3.4 at 29° from a). The plasmon is given for light polarised in the direction in which the crystal conducts best. That polarisation's ε₁ first rises through zero at 1.68 eV, but with an ε₂ of 24 that is too damped to count as a plasmon. The lowest zero that is sharp, or has little loss, is the plasmon at 18.68 eV.", "For light polarised in the direction in which the crystal conducts best, the ε₂ of the transitions between bands is already over 1 at 0.3 eV, the lowest energy that is looked at, so no onset is given. A clear window, in which it stays under 1 just above the plasmon, is looked for only where the plasmon lies under 5 eV.", "At 633 nm, by axis, ε is −3.1 + 23i at 5° from c, 0.12 + 23i along b and 6.6 + 23i nearly perpendicular to the bc plane. Depending on the polarisation, the reflectance runs from 53 to 58%, a contrast of 6 points by the unrounded values.", "The absorption of a small sphere of it in water has no strong, clear peak between 0.5 and 5 eV, but rises to 45 μm² per μm³ by 5 eV. The sphere's plasmon needs ε₁ near −3.5 and a small ε₂.", "From 0.70 eV to 3.16 eV, ε₁ is negative for one polarisation and positive for another, and that is the widest of several such stretches. But to count as hyperbolic it has to be larger in size than ε₂ in both, and no such range is 0.05 eV wide. Within that stretch it comes nearest at 1.33 eV, where ε is −6.1 + 25i along b and 6.6 + 27i at 44° from a."]}, "run_times": {"this_property": ["r²SCAN single point with independent-particle optics (7 atoms, 588 k-points, 46 empty bands): 18 min on 4 vCPUs (AMD EPYC)."]}}